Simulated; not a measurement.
{"formula": "Bi2Fe2Ga2O9", "space_group": "Pbam", "property": "lattice thermal conductivity", "of": {"temperature_K": 300}, "method": {"name": "harmonic phonons by finite displacements in r²SCAN+U", "program": "Our DFT code for the forces and phonopy 4.13 for the interpolation, with our own scripts for the force constants and sums", "known_error": "In our tests of r²SCAN, 11 of 136 crystals with a measured structure had an imaginary mode, and in 7 crystals whose lowest mode was at 20i to 73i cm⁻¹, VASP's lay within 9 cm⁻¹ of it."}, "notes": ["The vibrations are calculated without spin–orbit coupling, which can shift them with such heavy atoms.", "The remaining notes are on the crystal's structure and ground state.", "In our tests on oxides, the gap in r²SCAN with a U missed measured ones by 0.5 eV on average, and was about as often too wide as too narrow.", "r²SCAN+U can choose the wrong magnetic order, or give one to a crystal that really has none."], "caution": "Some of these results are doubtful; see the notes after them.", "values": {"conductivity_W_per_m_K": null}, "structure": {"cell": {"a": 8.045, "b": 8.4, "c": 5.966}, "sites": [["Bi", "4g", 0.1801, 0.3235, 0], ["Fe", "4e", 0, 0, 0.2591], ["Ga", "4h", 0.1469, 0.6617, 0.5], ["O", "2d", 0, 0.5, 0.5], ["O", "4g", 0.1522, 0.0654, 0], ["O", "4h", 0.1357, 0.0938, 0.5], ["O", "8i", 0.1281, 0.7891, 0.2441]], "relaxed_in": "r²SCAN+U (U = 2.5 eV on Fe)", "starting_structure": "a calculated one from the Open Quantum Materials Database"}, "ground_state": {"method": "r²SCAN+U", "program": "our DFT code", "energy_above_hull_meV_per_atom": 8, "magnetic_order": "antiferromagnetic"}, "notes_on_the_results": {"notes": ["No conductivity was calculated, since the Boltzmann equation needs every phonon to be real.", "There are imaginary modes at 4 of the 8 wavevectors that were calculated. The lowest calculated mode is 33i cm⁻¹ at Γ. It has 53% of its kinetic energy on O and 38% on Bi, and moves the atoms mostly along c. O moves furthest. So the crystal would distort at 0 K, unless zero-point motion prevents it. Heat can make such a structure stable, which harmonic phonons can't show.", "The remaining notes are on the crystal's structure and ground state.", "In rougher runs, whose k-points may differ, another magnetic order lies only 2.8 meV per Fe above the one that is given, and has a gap in r²SCAN+U that is about 0.4 eV wider."]}, "run_times": {"this_property": ["Our DFT code, r²SCAN+U single point, 122 runs (spin-polarised): from 29 s (30 atoms, 64 k-points) to 3.5 min (60 atoms, 32 k-points) on 16 vCPUs (AMD EPYC), summing to 4.4 h.", "Our DFT code, PBEsol+U single point (30 atoms, 24 k-points, spin-polarised): 27 s on 4 vCPUs (AMD EPYC).", "Our DFT code, PBEsol+U single point (30 atoms, 120 k-points, spin-polarised): 30 s on 16 vCPUs (AMD EPYC).", "Our DFT code, PBEsol+U relaxation (30 atoms, 24 k-points, spin-polarised, 6 steps): 28 s on 16 vCPUs (AMD EPYC).", "Our DFT code, PBEsol+U single point with band energies, 2 runs (30 atoms, 120 k-points, spin-polarised): 28 s (bands at 25 k-points) and 54 s (bands at 70 k-points) on 16 vCPUs (AMD EPYC).", "Our DFT code, PBEsol+U DFPT permittivity and Born charges with their ground state (30 atoms, 72 k-points, further k-points of its own for the field's response, spin-polarised): 3.0 min on 16 vCPUs (AMD EPYC).", "phonopy, phonon spectrum and thermal properties from given force constants (30 atoms): 6 s on 4 vCPUs (AMD EPYC).", "phonopy, phonon density of states from given force constants (30 atoms): 3 s on 4 vCPUs (AMD EPYC).", "Together these used 71 vCPU-hours."]}}